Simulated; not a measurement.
{"material": "amorphous Ti₄₈Lu₄₀Zr₁₂ oxide", "nominal_atomic_percent": {"Lu": 14.29, "O": 64.29, "Ti": 17.14, "Zr": 4.29}, "how_its_cells_were_made": "The learned potential PET-MAD-S 1.6 cooled 6 melts of about 98 atoms (starting temperature 3500 to 4400 K) at 77 to 97 K/ps, with its pressure corrected to DFT's, to 45% of their starting temperature, and then to 300 K in a few ps. VASP, in r²SCAN+rVV10 without spin, then relaxed each glass's atoms and volume at 0 K. Springs kept the hot anions from pairing. So fast a quench leaves more disorder than a real glass has, and the composition may really crystallise or unmix.", "cell": "Number 4 of 6. One cell's values scatter about the glass's.", "atoms_in_the_cell": {"Lu": 14, "O": 63, "Ti": 17, "Zr": 4}, "structure": {"method": "A learned potential's quench, last relaxed in r²SCAN+rVV10 by our DFT code.", "cubic_cell_side_angstrom": 10.672, "positions_angstrom": {"Lu": [[6.88, 6.62, 5.87], [4.87, 7.07, 9.18], [10.59, 0.48, 7.77], [5.08, 3.13, 0.36], [4.47, 8.08, 3.64], [0.93, 8.27, 3.45], [6.81, 9.74, 0.14], [7.38, 0.51, 5.4], [8.97, 3.43, 5.99], [6.38, 6.34, 1.51], [9.84, 0.68, 3.24], [9.88, 6.4, 1.04], [5.29, 3.69, 3.72], [2.47, 1.05, 2.81]], "O": [[9.99, 3.57, 0.13], [8.68, 10.51, 7.02], [3.86, 10.11, 9.61], [8.73, 4.28, 8.21], [3.65, 5.69, 8.02], [10.56, 7.36, 9.38], [6.73, 9.91, 2.42], [2.38, 2.33, 4.74], [0.35, 8.28, 1.19], [1.01, 10.41, 3.61], [6.17, 8.7, 8.89], [3.77, 8.28, 7.52], [2.93, 7.59, 10.13], [0.53, 10.33, 9.76], [8.69, 9.78, 4.11], [6.58, 4.16, 2.08], [0.85, 1.99, 9.66], [7.93, 7.94, 1.09], [0.78, 1.85, 1.65], [2.43, 10.46, 0.9], [2.81, 7.82, 2.14], [8.13, 5.51, 0.15], [4.48, 0.62, 6.17], [1.15, 4.37, 9.07], [9.34, 10.3, 1.13], [6.35, 5.89, 7.91], [7.3, 3.17, 10.35], [5.66, 5.47, 10.38], [5.16, 8.24, 0.78], [10.52, 7.21, 5.22], [1.18, 5.64, 0.63], [2.24, 3.89, 2.55], [5.77, 4.5, 5.69], [6.39, 9.35, 6.42], [8.69, 2.04, 1.83], [9.34, 4.82, 2.47], [6.72, 7.43, 3.61], [9.52, 7.34, 3.01], [10.61, 2.58, 7.18], [1.39, 6.68, 7.26], [4.34, 2.31, 2.35], [4.16, 10.25, 3.01], [2.96, 5.14, 5.34], [3.19, 2.17, 10.43], [8.4, 5.34, 5.06], [9.07, 1.74, 4.81], [8.59, 9.4, 9.48], [5.89, 1.01, 0.73], [0.42, 9.26, 6.95], [1.25, 5.96, 3.32], [0.08, 4.28, 4.97], [3.64, 3.08, 7.18], [5.79, 3.47, 8.62], [2.27, 0.66, 7.79], [7.33, 2.22, 6.8], [2.62, 8.05, 4.84], [8.52, 7.61, 7.12], [4.84, 7.04, 5.51], [3.37, 4.66, 0.5], [9.04, 1.64, 9.1], [6.27, 1.73, 3.93], [6.34, 0.51, 8.73], [4.47, 5.89, 2.72]], "Ti": [[1.8, 4.23, 4.38], [2.44, 0.61, 9.84], [10.49, 7.67, 6.98], [5.56, 0.74, 2.52], [8.33, 3.73, 1.34], [3.02, 1.64, 6.4], [10.29, 3.39, 8.77], [7.17, 4.86, 9.34], [7.21, 2.03, 8.57], [7.99, 8.58, 2.91], [3.39, 8.86, 0.69], [3.15, 6.99, 6.2], [2.71, 5.72, 1.97], [4.86, 4.44, 7.28], [9.9, 5.79, 4.12], [10.17, 9.02, 10.48], [7.77, 9.15, 7.79]], "Zr": [[1.66, 6.29, 9.21], [4.78, 9.96, 7.7], [9.96, 1.36, 0.28], [1.59, 3.49, 0.43]]}}, "density": {"method": "The volume that VASP's r²SCAN+rVV10 gave after the learned potential's quench.", "known_error": "It was 4% from the measured density (root mean square) in 45 oxide glasses and dense films.", "g_per_cm3": 6.33}, "thermal_conductivity": {"method": "Calculated by the harmonic theory of Allen and Feldman, in r²SCAN+rVV10 without spin, by our plane-wave PAW DFT code. That relaxed the cell's atoms again at its volume, to 0.003 eV/Å, and found its force constants by perturbation theory, at 500 eV and Γ. They were interpolated to 4×4×4 wavevectors, with the long-ranged forces of the Born charges. A mode's diffusivity sums its couplings to the others by the heat flux, and we gave that sum's delta function a Gaussian's standard deviation of 1.1 meV, which is four spacings of the lower half of the modes. The modes have Bose–Einstein statistics, and the structure is frozen at every temperature. Anharmonicity, the long free paths of sound waves, any electrons' heat and a film's interfaces are left out.", "known_error": "It usually reads low, and it failed its check on films. For about 55 bulk oxide glasses at room temperature, it gave a median 0.8 of the measured value, and 0.65 to 1.1 for eight in ten. About a quarter of those were measured as diffusivities, which we multiplied by our own heat capacities. For 19 oxide and nitride films the median was 0.8 too, but that range was 0.5 to 1.6, and it predicted the changes between one laboratory's films no better than assuming none. In–Zn and In–Ga–Zn oxides read 0.45 to 0.75, and no oxide of Hf or Zr could be checked. Other temperatures are nearly unchecked, and the cold values can be much lower still, as Si₃N₄'s was at 100 K.", "at_300_k_w_per_m_k": 0.836, "along_x_y_and_z_at_300_k_w_per_m_k": [0.834, 0.899, 0.776], "by_temperature_w_per_m_k": {"100 K": 0.378, "150 K": 0.545, "200 K": 0.673, "250 K": 0.768, "300 K": 0.836, "400 K": 0.923, "500 K": 0.972, "600 K": 1.0}}, "dielectric_response": {"method": "Perturbation theory in r²SCAN+rVV10 by our DFT code, on a shifted 2×2×2 mesh, with the ions' part from the harmonic modes at Γ. One soft mode can dominate that part in a cell.", "known_error": "These weren't themselves checked against measurements. In 356 oxide cells both constants were a median 2% above those of a method in VASP, whose static constant erred by about 25% against measured oxides. That one was 1.6 to 1.8 times too high for five of nine films with much La or Zr, and only 0.4 to 0.6 of the four highest measured constants, those of Nb₂O₅, SrTa₂O₆, LaLuO₃ and a bismuth borate.", "electronic_dielectric_constant": 4.65, "static_dielectric_constant": 22.1, "mean_born_charges_e": {"Lu": 3.91, "O": -2.48, "Ti": 4.79, "Zr": 5.03}}, "run_times": ["r²SCAN+rVV10 relaxation, perturbation theory with a field and Allen–Feldman sums in our DFT code (98 atoms): 691 s on 16 vCPUs (AMD EPYC)."]}